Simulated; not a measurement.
{"material": "amorphous Sn₅₃Ga₂₆In₂₁ oxide", "family": "amorphous oxide semiconductors", "design": {"base": "Sn", "second": "In", "second_percent": 21, "third": "Ga", "third_percent": 26, "fourth": null, "fourth_percent": 0}, "nominal_atomic_percent": {"Ga": 9.4, "In": 7.59, "O": 63.83, "Sn": 19.17}, "method": "One cell of this glass, which learned potentials quenched from the melt and DFT then relaxed. One cell's values scatter about the glass's. Springs kept the hot anions from pairing. So fast a quench leaves more disorder than a real glass has, and the composition may really crystallise or unmix. VASP then calculated the cells in r²SCAN+rVV10 at one k-point, without spin. A cell counts as relaxed if no force is over 0.15 eV/Å. A learned potential proposes how the ions follow a strain or a field, and directions in which it slides are pinned. That can leave one cell's modulus a fifth too high. The moduli are Voigt's averages, an upper bound. Neighbours are counted within 1.32 times the cation's usual distance to its three nearest anions, and their means are over the cations. The mean bond length averages each kind of bond's median. The formation energy is from the elements' crystals and molecules, whose runs had their own cutoff and k-meshes, with no correction. The electrons' responses are plain r²SCAN's. The spectrum is of independent electrons on a finer mesh, with the empty bands raised by HSE06's shift. Tauc's line is fitted where α is 30,000 to 200,000 per cm, and no gap is given where it ends well below the cells' lowest transitions. The index is at 633 nm, from ε∞ in a finite field, with that spectrum's dispersion.", "check_against_measurements": {"summary": "Against measurements on dense films and bulk glasses of oxides and oxynitrides, this method's mean error, and its root-mean-square error in a change, were: density 1% low and 5% (45 cases); Young's modulus 18% low and 21% (29 cases); index 1% high and 3% (34 cases); dielectric constant κ 3% low and 37% (76 cases); Tauc gap 13% low and 23% (31 cases, and 1 with no value). Over amorphous materials of all sorts, they were 1% high and 2% for 50 bond lengths, and 1% high and 13% for 53 coordination numbers. No formation energy or thermal conductivity was compared.", "properties": {"density": {"bar": "met", "least_change_taken_as_resolved": "12%"}, "Young's modulus": {"bar": "missed, with an error in a change of 21% (23% among films), against a bar of 11% and 64% for predicting no change", "least_change_taken_as_resolved": "26%"}, "refractive index": {"bar": "missed, with an error in a change of 4.1% among films, against a bar of 3.5% and 19% for predicting no change", "least_change_taken_as_resolved": "7%"}, "dielectric constant κ": {"bar": "missed, with an error in a change of 37% (45% among films), against a bar of 15% and 90% for predicting no change", "least_change_taken_as_resolved": "57%"}, "mean bond length": {"bar": "missed, with an error in a change of 2.7% among films, against a bar of 2% and 22% for predicting no change", "least_change_taken_as_resolved": "4%"}, "mean coordination number": {"bar": "missed, with an error in a change of 13% (15% among films), against a bar of 10% and 69% for predicting no change", "least_change_taken_as_resolved": "17%"}}}, "atoms_in_the_cell": {"Ga": 9, "In": 7, "O": 62, "Sn": 19}, "density_g_per_cm3": 6.163, "youngs_modulus_gpa": 121.793, "mean_coordination": 5.486, "mean_bond_length_angstrom": 2.045, "formation_energy_ev_per_atom": -1.788, "bulk_modulus_gpa": 116.735, "shear_modulus_gpa": 45.921, "failures": [], "structure_from_the_learned_potential": {"cubic_cell_side_angstrom": 10.824, "positions_angstrom": {"Ga": [[10.748, 9.404, 8.462], [6.834, 3.045, 9.495], [4.199, 0.428, 2.116], [1.996, 6.475, 1.595], [8.954, 6.356, 9.069], [1.478, 8.657, 6.105], [9.316, 10.093, 2.879], [1.697, 1.404, 7.304], [6.179, 5.66, 1.121]], "In": [[3.952, 1.941, 4.748], [3.19, 4.274, 7.184], [6.348, 7.964, 7.203], [3.177, 3.582, 1.782], [9.593, 7.342, 6.137], [1.187, 1.141, 3.528], [6.974, 4.483, 6.389]], "O": [[10.226, 2.089, 2.839], [6.939, 9.309, 10.54], [9.698, 2.583, 5.972], [7.053, 6.54, 8.616], [7.285, 6.701, 2.107], [5.223, 3.685, 4.859], [7.85, 3.409, 7.98], [8.93, 6.81, 4.12], [0.475, 10.207, 2.747], [5.007, 7.329, 3.515], [6.054, 1.212, 4.453], [7.512, 2.623, 1.652], [8.87, 9.938, 9.073], [9.822, 7.711, 8.224], [2.897, 0.491, 8.449], [8.927, 5.426, 6.796], [2.185, 8.067, 4.277], [8.079, 1.746, 10.011], [3.183, 2.335, 6.576], [0.783, 6.913, 6.076], [5.649, 1.645, 9.029], [1.022, 0.911, 5.584], [3.165, 9.527, 6.135], [5.704, 9.828, 8.033], [6.122, 4.533, 10.418], [5.377, 4.63, 2.423], [9.051, 0.076, 1.204], [4.663, 2.182, 2.471], [7.908, 0.412, 6.891], [1.65, 8.751, 8.034], [10.545, 9.374, 6.23], [7.85, 8.502, 5.889], [2.361, 2.801, 3.521], [2.935, 5.114, 9.046], [3.291, 0.144, 3.806], [5.252, 4.512, 7.676], [4.448, 7.427, 7.98], [10.22, 4.857, 9.213], [1.813, 4.887, 0.746], [0.109, 0.532, 8.016], [0.12, 2.526, 10.799], [2.939, 5.532, 2.97], [3.137, 5.546, 5.562], [9.036, 0.262, 4.456], [2.569, 0.451, 1.057], [7.783, 3.788, 4.459], [9.573, 8.506, 1.902], [5.077, 6.889, 0.176], [3.715, 9.554, 10.08], [7.493, 9.447, 3.342], [5.622, 9.176, 5.263], [1.07, 3.211, 7.955], [9.021, 6.962, 0.011], [9.438, 4.536, 2.136], [6.236, 6.247, 5.457], [0.516, 6.582, 2.675], [5.237, 0.361, 0.544], [0.146, 9.356, 10.41], [2.557, 8.087, 1.127], [3.081, 2.809, 10.569], [0.361, 4.494, 4.898], [4.702, 9.47, 2.343]], "Sn": [[4.637, 5.513, 4.223], [9.86, 3.803, 7.533], [9.709, 3.664, 3.955], [7.155, 10.497, 5.116], [9.271, 2.074, 0.919], [1.477, 6.059, 4.436], [3.885, 1.038, 10.072], [7.166, 0.163, 8.889], [5.026, 5.858, 9.155], [1.398, 9.658, 1.056], [7.042, 7.599, 4.038], [1.297, 3.905, 9.917], [6.436, 2.882, 3.243], [3.589, 9.326, 8.101], [5.157, 8.961, 0.476], [3.921, 9.022, 4.232], [9.937, 0.538, 6.249], [9.367, 6.504, 2.099], [8.936, 9.083, 0.073]]}}, "structure_relaxed_by_dft": {"cubic_cell_side_angstrom": 10.803, "positions_angstrom": {"Ga": [[10.727, 9.384, 8.447], [6.804, 3.039, 9.464], [4.205, 0.438, 2.106], [1.999, 6.476, 1.594], [8.927, 6.334, 9.031], [1.482, 8.641, 6.083], [9.308, 10.072, 2.878], [1.703, 1.396, 7.295], [6.172, 5.65, 1.113]], "In": [[3.957, 1.926, 4.77], [3.175, 4.267, 7.17], [6.334, 7.935, 7.176], [3.131, 3.565, 1.788], [9.574, 7.336, 6.105], [1.202, 1.143, 3.525], [6.945, 4.459, 6.372]], "O": [[10.22, 2.078, 2.815], [6.927, 9.262, 10.538], [9.669, 2.572, 5.951], [7.019, 6.523, 8.61], [7.268, 6.729, 2.084], [5.21, 3.681, 4.871], [7.845, 3.395, 7.957], [8.903, 6.776, 4.107], [0.489, 10.178, 2.762], [4.99, 7.325, 3.512], [6.042, 1.209, 4.425], [7.503, 2.605, 1.653], [8.855, 9.926, 9.059], [9.794, 7.7, 8.192], [2.878, 0.472, 8.453], [8.898, 5.433, 6.798], [2.185, 8.048, 4.273], [8.056, 1.737, 9.989], [3.215, 2.317, 6.602], [0.782, 6.885, 6.074], [5.623, 1.642, 8.984], [1.024, 0.921, 5.577], [3.17, 9.535, 6.125], [5.692, 9.794, 8.032], [6.101, 4.517, 10.401], [5.414, 4.641, 2.456], [9.063, 0.062, 1.185], [4.651, 2.203, 2.434], [7.883, 0.412, 6.881], [1.646, 8.723, 8.017], [10.527, 9.358, 6.181], [7.836, 8.5, 5.866], [2.365, 2.813, 3.557], [2.926, 5.122, 9.033], [3.283, 0.154, 3.796], [5.238, 4.488, 7.671], [4.431, 7.404, 7.951], [10.203, 4.839, 9.192], [1.786, 4.886, 0.743], [0.105, 0.525, 8.009], [0.127, 2.519, 10.769], [2.944, 5.515, 2.96], [3.134, 5.544, 5.557], [9.014, 0.28, 4.444], [2.558, 0.473, 1.056], [7.765, 3.783, 4.45], [9.567, 8.48, 1.902], [5.037, 6.861, 0.18], [3.699, 9.509, 10.067], [7.478, 9.436, 3.326], [5.606, 9.172, 5.261], [1.076, 3.208, 7.927], [9.011, 6.93, 0.005], [9.413, 4.525, 2.119], [6.227, 6.242, 5.454], [0.51, 6.557, 2.679], [5.236, 0.358, 0.52], [0.16, 9.3, 10.392], [2.574, 8.104, 1.175], [3.068, 2.818, 10.542], [0.334, 4.494, 4.906], [4.723, 9.461, 2.352]], "Sn": [[4.632, 5.51, 4.222], [9.844, 3.8, 7.498], [9.687, 3.646, 3.933], [7.142, 10.481, 5.103], [9.255, 2.055, 0.899], [1.474, 6.04, 4.431], [3.883, 1.053, 10.047], [7.147, 0.158, 8.87], [4.998, 5.844, 9.136], [1.393, 9.656, 1.056], [7.026, 7.587, 4.017], [1.287, 3.912, 9.889], [6.413, 2.891, 3.229], [3.579, 9.298, 8.09], [5.141, 8.924, 0.485], [3.911, 9.016, 4.223], [9.917, 0.536, 6.238], [9.345, 6.489, 2.089], [8.92, 9.046, 0.069]]}}, "run_times": ["melt and quench on the learned potential PET-MAD-S 1.6 (with VASP's single points, to correct its pressure), 6 runs (97 to 102 atoms): 2,604 to 4,027 s each on 16 vCPUs (AMD EPYC, Intel Xeon).", "r²SCAN+rVV10 relaxation in VASP, 6 runs (97 to 102 atoms): 969 to 4,789 s each on 16 vCPUs (AMD EPYC, Intel Xeon).", "r²SCAN response to a field in VASP, 4 runs (97 to 102 atoms): 1,199 to 2,112 s each on 16 vCPUs (AMD EPYC, Intel Xeon).", "r²SCAN+rVV10 force constants in VASP, 4 runs (97 to 102 atoms): 1,389 to 2,131 s each on 16 vCPUs (AMD EPYC).", "r²SCAN+rVV10 elastic constants in VASP, 6 runs (97 to 102 atoms): 2,333 to 3,035 s each on 16 vCPUs (AMD EPYC, Intel Xeon).", "HSE06 levels in VASP, 4 runs (97 to 102 atoms): 197 to 408 s each on 16 vCPUs (AMD EPYC, Intel Xeon).", "r²SCAN optical spectrum in VASP, 4 runs (97 to 102 atoms): 1,281 to 2,392 s each on 16 vCPUs (AMD EPYC)."]}